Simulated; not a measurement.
{"formula": "Fe6O7F5", "space_group": "C2", "property": "effective masses", "method": {"name": "r²SCAN+U without spin–orbit coupling or phonons, as the bare bands' conductivity masses, averaged over each edge's carriers at 300 K", "program": "The DFT code and BoltzTraP2 26.3.1", "known_error": "We have no test on magnets, whose masses depend strongly on the functional and the U."}, "notes": ["A carrier's mass is the harmonic mean over directions.", "The distance to the next band is the least at one k-point, among the states within 0.1 eV of the edge.", "A density-of-states mass is that of one band with both spins which would hold as many carriers.", "The moments are held in their order, which a real crystal may have lost at 300 K. Another order, even of nearly the same energy, can halve or double a heavy mass.", "These masses can depend strongly on the U, and with the same U two codes differed by a quarter in one of our tests. Real carriers in such a crystal may hop as small polarons, which are left out.", "Coordinates of k are in the reciprocal axes of the conventional cell.", "The remaining notes are on the crystal's structure and ground state.", "In our tests on oxides, the gap in r²SCAN with a U missed measured ones by 0.5 eV on average, and was about as often too wide as too narrow.", "r²SCAN+U can choose the wrong magnetic order, or give one to a crystal that really has none."], "caution": "Some of these results are doubtful; see the notes after them.", "structure": {"cell": {"a": 6.88, "b": 6.4, "c": 8.923, "beta": 90.33}, "sites": [["Fe", "2a", 0, 0, 0], ["Fe", "2b", 0, 0.5313, 0.5], ["Fe", "4c", 0.0104, 0.0344, 0.3277], ["Fe", "4c", 0.0409, 0.5386, 0.8255], ["O", "2a", 0, 0.7108, 0], ["O", "4c", 0.0046, 0.3393, 0.6565], ["O", "4c", 0.0057, 0.7272, 0.6548], ["O", "4c", 0.1863, 0.0287, 0.1659], ["F", "2a", 0, 0.3225, 0], ["F", "4c", 0.1932, 0.0335, 0.5026], ["F", "4c", 0.1986, 0.0266, 0.832]], "relaxed_in": "r²SCAN+U (U = 2.5 eV on Fe)", "starting_structure": "a calculated one from the Materials Project"}, "values": {"electron_mass_mₑ": 1.3, "electron_masses_by_direction_mₑ": {"along c": 0.76, "along b": 1.1, "along a": 12}, "electron_density_of_states_mass_mₑ": 1.9, "effective_density_of_conduction_states_at_300_K_per_cm3": 6.4e+19, "conduction_bottom_at": "near k = (0.02, 0.38, −0.5)", "distance_to_the_next_conduction_band_of_its_spin_eV": 1.53, "distance_to_the_conduction_bottom_of_the_other_spin_eV": 1.34, "hole_mass_mₑ": 1.8, "hole_masses_by_direction_mₑ": {"along b": 0.91, "along [10−1]": 2.0, "at 13° from [101]": 11}, "hole_density_of_states_mass_mₑ": 2.7, "effective_density_of_valence_states_at_300_K_per_cm3": 1.1e+20, "valence_top_at": "zone-boundary point k = (0.5, 0.5, 0)", "distance_to_the_next_valence_band_of_its_spin_eV": 0.11, "distance_to_the_valence_top_of_the_other_spin_eV": 0.15}, "ground_state": {"method": "r²SCAN+U", "program": "dft", "energy_above_hull_meV_per_atom": 51, "magnetic_order": "ferrimagnetic"}, "notes_on_the_results": {"notes": ["The gap of these bands, 0.76 eV, is well under HSE06's, 1.79, but HSE06 can overstate the gaps of such compounds, so either may be the nearer.", "The remaining notes are on the crystal's structure and ground state.", "In rougher runs, whose k-points may differ, another magnetic order lies only 0.9 meV per Fe above the one that is given, and has a gap in r²SCAN+U that is about 0.5 eV wider."]}, "run_times": {"this_property": ["r²SCAN+U single point with band energies, 6 runs (18 atoms, 196 k-points, spin-polarised): from 34 s (bands at 1 k-point) to 2.1 min (bands at 282 k-points) on 16 vCPUs, summing to 8.4 min.", "BoltzTraP2, band interpolation and Boltzmann transport (18 atoms, 6 bands, 593 irreducible k-points): 7 s on 4 vCPUs (AMD EPYC).", "Together these used 2.2 vCPU-hours."]}}